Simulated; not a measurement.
{"formula": "Tl4PaNp3O12", "space_group": "R-3", "property": "relaxed structure and formation energy", "method": {"name": "r²SCAN+U (U = 1 eV on Np)", "program": "dft", "known_error": "On 18 oxides and halides of Np and Pu in our tests, each left out of the fit of its elements' energies, it missed measured formation enthalpies by 0.04 eV per atom on average, but, partly against estimated enthalpies, it put some halides 0.05 to 0.27 too low."}, "notes": ["A learned potential took the relaxation's first steps, and DFT finished it. No distortion of lower symmetry was looked for, except any that an order of spins or orbitals brings, so the crystal may be unstable against one.", "The values with spin–orbit coupling rest on a further run, with no atom moved and the spins started along c. All the others leave it out.", "The hull is built from a list of measured and predicted phases of these elements, in the same method. Most of those were relaxed by a learned potential and then loosely by DFT, which in a few left the potential's cell as it was.", "The energies of the metals with a U, and of O₂, F₂ and Cl₂, each have a shift that is fitted to measured formation enthalpies.", "A label such as Tl1 counts that element's sites, in the structure's order.", "The crystal's structure is within 0.1 Å of space group Im-3.", "The formation energy is relative to hcp Tl, tetragonal Pa, Np's fitted energy and O₂'s fitted energy.", "Our list of phases has no other structure of this formula, so none was compared.", "Few compounds of Pa have been made, so a missing competing phase is likelier than usual.", "The moments on neptunium are the spins alone, without the orbital moment, which opposes the spin and is usually as large or larger. The real moments on neptunium, and their order, may be quite different, or they may vanish.", "Protactinium and neptunium have no stable isotopes, so this crystal is radioactive.", "The formation energy isn't corrected for spin–orbit coupling.", "In our tests on NpO₂ and PuO₂, the gap in r²SCAN+U was 0.9 to 1.4 eV too narrow (against the measured gaps in McCleskey et al., J. Appl. Phys. 113, 013515, 2013).", "With spin–orbit coupling a gap in r²SCAN+U is usually too narrow, so it needn't be nearer the real one than the gap without.", "r²SCAN+U can choose the wrong magnetic order, or give one to a crystal that really has none."], "caution": "Some of these results are doubtful; see the notes after them.", "structure": {"cell": {"a": 12.294, "c": 7.557}, "sites": [["Tl", "3a", 0, 0, 0], ["Tl", "9e", 0.5, 0, 0], ["Pa", "3b", 0, 0, 0.5], ["Np", "9d", 0.5, 0, 0.5], ["O", "18f", 0.0133, 0.257, 0.9878], ["O", "18f", 0.0822, 0.9145, 0.6663]], "relaxed_in": "r²SCAN+U (U = 1 eV on Np)", "before_relaxation": {"source": "a calculated one from the Alexandria database", "space_group": "Im-3m", "cell": {"a": 8.694}, "sites": [["Tl", "8c", 0.25, 0.25, 0.25], ["Pa", "2a", 0, 0, 0], ["Np", "6b", 0, 0.5, 0.5], ["O", "12d", 0.25, 0, 0.5], ["O", "12e", 0.2525, 0, 0]]}}, "values": {"formation_energy_eV_per_atom": -2.643, "energy_above_hull_meV_per_atom": 31, "band_gap_eV": 1.67, "density_g_per_cm3": 9.83, "volume_Å3_per_atom": 16.49, "magnetic_order": "ferromagnetic", "kind_of_order_is_decided_in_this_method": true, "net_moment_μB_per_formula_unit": 6.0, "band_gap_with_spin_orbit_eV": 1.5, "dimensions_of_bonding": 3, "is_polar": false, "nearest_neighbours_Å": {"Np–O": 2.01, "Pa–O": 2.18, "Tl–O": 3.05}, "neighbours": {"Tl1": "12 O (6 at 3.08 and 6 at 3.09 Å) [TlO₁₂ cuboctahedron]", "Tl2": "12 O at 3.05 to 3.09 Å [TlO₁₂ cuboctahedron]", "Pa": "6 O at 2.18 Å [PaO₆ octahedron]", "Np": "6 O (2 at 2.01, 2 at 2.17 and 2 at 2.35 Å) [NpO₆ octahedron, uneven bonds]", "O1": "2 Np at 2.01 and 2.35 Å (180° apart) and 4 Tl (1 at 3.07, 2 at 3.08 and 1 at 3.09 Å)", "O2": "1 Np at 2.17 Å, 1 Pa at 2.18 Å and 4 Tl (1 at 3.05, 1 at 3.07 and 2 at 3.09 Å)"}, "shortest_distances_of_other_pairs_Å": {"Tl–Pa": 3.77, "Tl–Np": 3.77}, "lowest_mixture_of_other_formulas": [{"formula": "Tl2NpO4", "space_group": "I4/mmm", "share_of_atoms": 0.525, "formation_energy_eV_per_atom": -2.077, "structure_is_by_analogy": true}, {"formula": "TlPaO3", "space_group": "Pm-3m", "share_of_atoms": 0.25, "formation_energy_eV_per_atom": -3.037, "structure_is_from": "the Materials Project"}, {"formula": "NpO2", "space_group": "Fm-3m", "share_of_atoms": 0.225, "formation_energy_eV_per_atom": -3.662, "structure_is_from": "the Materials Project"}], "energy_above_that_mixture_meV_per_atom": 31}, "notes_on_the_results": {"notes": ["The crystal's relaxation began in space group Im-3m with 20 atoms in the primitive cell, and didn't keep that symmetry.", "Through its 12 O, each Tl shares faces with 6 Tl, 2 Pa and 6 Np, and corners with 12 Tl. Through its 6 O, Pa shares faces with 8 Tl, and corners with 6 Np. Through its 6 O, Np shares faces with 8 Tl, and corners with 2 Pa and 4 Np (Np–O–Np 180°).", "Occupations of the f shells' natural orbitals, out of 1 for each spin, with U = 1 eV on Np: Np, majority 0.99 × 2, 0.39, 0.26, 0.16, 0.08 × 2 and minority 0.25, 0.18, 0.13, 0.08, 0.07, 0.04, 0.01. These 5f orbitals are found without spin–orbit coupling, which would mix them, so the real states are combinations of them.", "The electrons with a U may settle in several states, and this is the lowest that a search found in this cell. The orbitals with a U have less symmetry than the starting structure, and the atoms were free to follow. An order of f orbitals can distort a crystal far more here than it really does.", "Whether the band gap is direct is left open, since the calculated cell is nearly 4 copies of a smaller one, whose bands it folds together."]}, "run_times": {"relaxation_and_ground_state": ["The learned potential PET-OMat, first guess at the structure, which DFT may not use (20 atoms): 8 s on 4 vCPUs (Intel Xeon).", "r²SCAN+U single point, 8 runs (20 atoms): from 21 s (3×3×3 k-mesh, light settings) to 2.4 min (32 k-points, spin-polarised, light settings) on 4 vCPUs (Intel Xeon), summing to 10 min.", "r²SCAN+U single point, 7 runs (spin-polarised): from 42 s (20 atoms, 3×3×3 k-mesh) to 4.3 min (80 atoms, 8 k-points, light settings) on 16 vCPUs, summing to 11 min.", "r²SCAN+U search for the lowest filling of the orbitals, 3 runs (20 atoms, 2×2×2 k-mesh, spin-polarised, light settings): 62 s to 8.5 min each on 4 vCPUs (Intel Xeon), summing to 14 min.", "r²SCAN+U relaxation (20 atoms, 3×3×3 k-mesh, spin-polarised, 16 steps): 12 min on 4 vCPUs (Intel Xeon).", "r²SCAN+U relaxation, 4 runs (20 atoms, spin-polarised): from 97 s (3×3×3 k-mesh, 5 steps) to 4.0 min (256 k-points, 2 steps) on 16 vCPUs (Intel Xeon), summing to 10 min.", "r²SCAN+U relaxation, 2 runs (spin-polarised): 21 min (40 atoms, 128 k-points, 4 steps) and 48 min (80 atoms, 64 k-points, 3 steps) on 32 vCPUs (Intel Xeon).", "r²SCAN+U single point with band energies, 3 runs (20 atoms, spin-polarised): from 31 s (3×3×3 k-mesh, bands at 11 k-points) to 2.3 min (256 k-points, bands at 57 k-points) on 16 vCPUs (Intel Xeon), summing to 5.0 min.", "r²SCAN+U+SOC single point with band energies, 2 runs (20 atoms, 3×3×3 k-mesh): 3.7 min (bands at 11 k-points) and 8.1 min (with a search for the band edges over many further k-points) on 16 vCPUs (Intel Xeon).", "Together these used 49 vCPU-hours."]}}